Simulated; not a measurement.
{"formula": "YNi3Ge2", "space_group": "C2/m", "property": "orbital make-up of the electronic states", "method": {"name": "r²SCAN, with Löwdin's projections of the states", "program": "our DFT code", "known_error": "In our tests on 61 crystals, our DFT code and VASP agreed within 0.05 eV on a centre and 1 point on a share nine times in ten, but another choice of orbitals often changes a share by 10 to 60% of itself, and typically moves a centre by 0.1 eV, or by 0.3 for an early metal's d and 0.7 for a metal's p."}, "notes": ["Our DFT code projects the states on free atoms' orbitals, made orthogonal by Löwdin's method, and our own script averages over energy, so counts and shares are approximate.", "A shell's centre is the mean energy of the middle 80% of its filled states, over all its element's atoms, and its marks are the means around their 10% and 90% points. Its count includes its share of the bonds, so a formally empty shell has one too.", "Energies are from the Fermi level, and states are counted down to −12 eV, or −17 for Y 4d, Ge 4s and Ge 4p. A shell may have gaps between its marks, so its centre is a mean and needn't be a level. Weight in a distant band can pull a mark far out, and the centre too.", "Densities of states are of both spins, and are converged to about 5%, except beside narrow peaks and in dips. Those at the Fermi level are averaged over about 0.1 eV, so beside a steep edge they take in its tail.", "The rest of the states lies in shells that aren't named, such as most elements' outer s, or in no orbital, as between the atoms. Most metals' empty p shells aren't projected on, so their neighbours' counts and shares take in part of that weight.", "The d shell of Y is wide enough to take in part of the neighbours' states, so its weight in the filled states and at the Fermi level can be too high."], "caution": "The crystal's structure or ground state is in some doubt; see the notes after the results.", "values": {"filled_shells": {"Y 4d": {"electrons_per_atom": 2.2, "centre_eV": -2.89, "lower_mark_eV": -8.1, "upper_mark_eV": -0.5}, "Ni 3d": {"electrons_per_atom": 8.9, "centre_eV": -2.09, "lower_mark_eV": -3.7, "upper_mark_eV": -1.0}, "Ge 4s": {"electrons_per_atom": 1.4, "centre_eV": -9.43, "lower_mark_eV": -11.1, "upper_mark_eV": -5.1}, "Ge 4p": {"electrons_per_atom": 3.2, "centre_eV": -3.69, "lower_mark_eV": -6.0, "upper_mark_eV": -1.0}}, "states_at_the_fermi_level_per_eV_per_atom": 0.5, "mean_states_per_eV_per_atom_in_ranges_from_the_fermi_level": {"−1.5 to 0 eV": 1.05, "−0.3 to 0 eV": 0.52, "0 to 0.3 eV": 0.56, "0 to 1.5 eV": 0.41}, "shares_at_the_fermi_level_percent": {"Ni 3d": 54, "Ge 4p": 22, "Y 4d": 16, "Ge 4s": 2, "the rest": 6}, "states_at_the_fermi_level_per_eV_per_atom_of_its_element": {"Y 4d": 0.48, "Ni 3d": 0.54, "Ge 4s": 0.023, "Ge 4p": 0.33}}, "structure": {"cell": {"a": 15.489, "b": 3.828, "c": 9.375, "beta": 107}, "sites": [["Y", "2a", 0, 0, 0], ["Y", "4i", 0.1569, 0, 0.7015], ["Ni", "2d", 0, 0.5, 0.5], ["Ni", "4i", 0.0473, 0, 0.3406], ["Ni", "4i", 0.2143, 0, 0.391], ["Ni", "4i", 0.323, 0, 0.0306], ["Ni", "4i", 0.3758, 0, 0.7969], ["Ge", "4i", 0.1991, 0, 0.1303], ["Ge", "4i", 0.3594, 0, 0.5441], ["Ge", "4i", 0.4669, 0, 0.2238]], "relaxed_in": "r²SCAN", "starting_structure": "a calculated one from the Alexandria database"}, "ground_state": {"method": "r²SCAN", "program": "our DFT code", "energy_above_hull_meV_per_atom": 0, "magnetic_order": "ferromagnetic", "kind_of_order_is_decided_in_this_method": false}, "notes_on_the_results": {"notes": ["Within 1.5 eV of the Fermi level the density of states, per eV and atom and averaged over about 0.1 eV, is highest (2.51) at −1.45 eV. It stays above half of that from −2.98 to −1.07 eV, which reaches beyond those 1.5 eV. Within 1.5 eV of the Fermi level it is lowest (0.29) at +1.30 eV.", "The remaining notes are on the crystal's structure and ground state.", "The magnetic order is undecided, since the lowest states are too close to rank with confidence. DFT often gives a metal weak moments that the real one lacks, so this one's may not be real."]}, "run_times": {"this_property": ["Our DFT code, r²SCAN single point with density of states (18 atoms, 400 k-points, 2,592-point k-mesh for the density of states, spin-polarised): 17 min on 16 vCPUs (Intel Xeon)."]}}